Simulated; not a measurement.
{"formula": "Li2MgMnF6", "space_group": "R3", "property": "Bader charges", "method": {"name": "r²SCAN+U (U = 1.7 eV on Mn), with Bader's analysis of the density", "program": "our DFT code", "known_error": "In our tests on over 100 crystals, our DFT code's and VASP's mean charges of an element differed by 0.01 e in the median, and by about 0.3 e at most, in perchlorates, where our DFT code's match a calculation with all the electrons."}, "notes": ["A Bader charge is not an oxidation state: in a salt it's usually smaller, and in an alloy it also counts how the atoms share the space.", "Our own script averages the atoms' charges, and gives any maximum of the density on a bond between two like atoms of a non-metal or metalloid to those atoms.", "The remaining notes are on the crystal's structure and ground state.", "In our tests on five chlorides and bromides, the gap in r²SCAN with a U was up to 1.5 eV too narrow. We have tested no fluoride, whose gap may be several eV too narrow.", "r²SCAN+U can choose the wrong magnetic order, or give one to a crystal that really has none."], "caution": "The crystal's structure or ground state is in some doubt; see the notes after the results.", "values": {"mean_charges_e": {"Li": 0.92, "Mg": 1.79, "Mn": 1.65, "F": -0.88}, "mean_basin_volumes_Å3": {"Li": 3.0, "Mg": 4.5, "Mn": 9.9, "F": 14.0}}, "structure": {"cell": {"a": 5.105, "c": 13.91}, "sites": [["Li", "3a", 0, 0, 0], ["Li", "3a", 0, 0, 0.4947], ["Mg", "3a", 0, 0, 0.703], ["Mn", "3a", 0, 0, 0.2083], ["F", "9b", 0.0155, 0.307, 0.6093], ["F", "9b", 0.0187, 0.6717, 0.7716]], "relaxed_in": "r²SCAN+U (U = 1.7 eV on Mn)", "starting_structure": "a calculated one from the Alexandria database"}, "ground_state": {"method": "r²SCAN+U", "program": "our DFT code", "energy_above_hull_meV_per_atom": 19, "magnetic_order": "ferromagnetic", "kind_of_order_is_decided_in_this_method": false}, "notes_on_the_results": {"notes": ["The remaining notes are on the crystal's structure and ground state.", "The magnetic order is undecided, since the lowest states are too close to rank with confidence.", "The gap depends on the order: in r²SCAN+U and on the same k-points, another state, with opposed spins and no net moment, has a gap that is 0.31 eV wider."]}, "run_times": {"this_property": ["Our DFT code, r²SCAN+U single point with Bader charges (10 atoms, 8×8×8 k-mesh, spin-polarised): 13 s on 16 vCPUs (AMD EPYC)."]}}